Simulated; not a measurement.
{"formula": "Ca3FeRhO6", "space_group": "R-3c", "property": "band gap and magnetic moments under pressure", "method": {"name": "r²SCAN+U (U = 2.5 eV on Fe), from cells of slightly less and more volume with the shape and atoms relaxed, at 0 K", "program": "dft", "known_error": "In our tests of r²SCAN on nine mostly stiff crystals without moments, the gap's dE/d ln V was on average 1.0 eV from the measured one and its dE/dP 7 meV per GPa, though a soft crystal's error per GPa can be many times that, and those tests say nothing of a magnet's slopes."}, "notes": ["The remaining notes are on the crystal's structure and ground state.", "In our tests on oxides, the gap in r²SCAN with a U missed measured ones by 0.5 eV on average, and was about as often too wide as too narrow.", "r²SCAN+U can choose the wrong magnetic order, or give one to a crystal that really has none."], "caution": "Some of these results are doubtful; see the notes after them.", "values": {"gap_slope_with_pressure_meV_per_GPa": 3.2, "gap_slope_with_log_volume_eV": -0.43, "least_direct_gap_slope_with_log_volume_eV": -0.43, "log_moment_slope_with_log_volume": 0.04, "hydrostatic_bulk_modulus_GPa": 136}, "structure": {"cell": {"a": 9.144, "c": 10.783}, "sites": [["Ca", "18e", 0.3691, 0, 0.25], ["Fe", "6a", 0, 0, 0.25], ["Rh", "6b", 0, 0, 0], ["O", "36f", 0.0204, 0.1785, 0.3792]], "relaxed_in": "r²SCAN+U (U = 2.5 eV on Fe)", "starting_structure": "a measured one from the Crystallography Open Database"}, "ground_state": {"method": "r²SCAN+U", "program": "dft", "energy_above_hull_meV_per_atom": 10, "band_gap_eV": 1.68, "magnetic_order": "antiferromagnetic"}, "notes_on_the_results": {"notes": ["With 2% less and more volume (steps of 0.02 in ln V), and the shape and atoms relaxed, in the same magnetic order, the pressure changes by +2.84 and −2.59 GPa, which is a bulk modulus of 136 GPa. Each 1% of volume changes a by 0.36% and c by 0.28%.", "The r²SCAN+U gap changes by +9 meV when squeezed and by −9 meV when stretched, so dE/d ln V is −0.43 eV and dE/dP is 3.2 meV per GPa.", "The gap stays direct, so the least direct gap has nearly the same slope.", "The integral of the spin density's size, which is 0.46 μB per atom, changes by −0.09% when squeezed and by +0.09% when stretched, so d ln m/d ln V is 0.04.", "A slope of under 1 eV in the volume is within the method's error, so even its sign is unsure."]}, "run_times": {"this_property": ["r²SCAN+U relaxation in a fixed cell, 7 runs (44 atoms, 72 k-points, spin-polarised): from 50 s (1 step) to 1.8 min (5 steps) on 16 vCPUs (AMD EPYC), summing to 9.5 min.", "r²SCAN+U single point with band energies, 3 runs (44 atoms, 72 k-points, bands at 28 k-points, spin-polarised): 56 to 85 s each on 16 vCPUs (AMD EPYC), summing to 3.7 min.", "Together these used 3.5 vCPU-hours."]}}